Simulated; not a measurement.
{"formula": "Li5Ni3N3", "space_group": "P-62m", "property": "optical response and colour of a metal", "method": {"name": "r²SCAN", "program": "dft", "known_error": "In our tests on 21 metals, its reflectance near 633 nm missed the measured one by 4 percentage points in the median, but by 19 to 28 in copper, TiN and AuAl₂, and in an earlier test by 38 in VN."}, "notes": ["The spectrum is that of independent particles, without local fields or spin–orbit coupling. The free electrons' damping isn't calculated, but taken as 0.1 eV. The transitions between bands are smeared by 0.1 eV, and their lifetimes, which would smooth peaks and dips, are left out.", "The lowest plasmon is taken as the first energy at which ε₁ rises through zero with an ε₂ under 2, or under 5 if that zero is sharp. The strongest peak of energy loss can lie far higher."], "caution": "Some of these results are doubtful; see the notes after them.", "values": {"unscreened_plasma_energy_of_free_electrons_eV": 5.11, "least_unscreened_plasma_energy_over_polarisations_eV": 1.23, "polarisation_of_plasmon_and_onset": "along c", "lowest_plasmon_eV": 4.4, "interband_onset_eV": null, "width_of_clear_window_above_plasmon_eV": 0.36, "reflectance_percent": {"450 nm": 45, "550 nm": 45, "633 nm": 46, "650 nm": 46}, "permittivity_at_633_nm": {"ε1": -1.1, "ε2": 4.6}, "interband_ε2": {"0.5 eV": 2.3, "0.75 eV": 2.7, "1 eV": 4.5, "1.25 eV": 3.3, "1.5 eV": 2.8, "2 eV": 4.4, "3 eV": 3.6, "5 eV": 4.0}, "plasmonic_quality_−ε1/ε2_at_633_nm": 0.23, "colour_CIELAB": {"L*": 73, "a*": 1, "b*": 1, "C*": 1}, "sunlight_absorbed_by_an_opaque_piece_percent": 54, "daylight_through_a_10_nm_film_percent": 48, "width_of_hyperbolic_range_eV": 0.84, "absorption_of_a_small_sphere_in_water_um2_per_um3": {"400 to 700 nm": 17, "700 to 1350 nm": 4.5}, "mean_interband_ε2_from_800_to_2500_nm": 3.1}, "structure": {"cell": {"a": 6.48, "c": 3.439}, "sites": [["Li", "2c", "1/3", "2/3", 0], ["Li", "3f", 0.2636, 0, 0], ["Ni", "3g", 0.6335, 0, 0.5], ["N", "3f", 0.6342, 0, 0]], "relaxed_in": "r²SCAN", "starting_structure": "a calculated one from the Materials Project"}, "ground_state": {"method": "r²SCAN", "program": "dft", "energy_above_hull_meV_per_atom": 0, "magnetic_order": "none"}, "notes_on_the_results": {"notes": ["A reflectance is a flat surface's at normal incidence, and the colour is that of its mirror reflection in daylight. They and ε are means over polarisations. The film is free-standing, and the sunlight is AM1.5G. The sphere is far smaller than the wavelength, and a value for a range is a mean over photon energy.", "The crystal is so anisotropic that the film is calculated from the whole tensor of ε, and not from its mean. The film's value is the daylight that passes through flat grains which are much wider than the wavelength, averaged over all their orientations, for unpolarised light that falls face on. A single crystal 10 nm thick would pass 40 to 59%, depending on its orientation. A film whose grains are far smaller than its thickness would pass 48%, by Bruggeman's effective medium. We haven't tested either model of the grains against a measured film, and grains of a size between them can give a value outside both.", "The free electrons' plasma energy is 5.11 eV (1.2 across c and 8.7 along c). The plasmon is given for light polarised along c, where the crystal conducts best. With the transitions between bands, the lowest plasmon lies at 4.40 eV, where that polarisation's ε₁ rises through zero and ε₂, with the free electrons' part, is 0.73. By axis, the lowest plasmons are: 0.57 eV across c and 4.40 eV along c.", "Up to 8 eV, the mean ε₂ of the transitions between bands has local peaks of 4.5 at 1.0 eV, 4.6 at 2.1 eV, 4.5 at 4.6 eV and 4.9 at 6.0 eV. For light polarised along c, the ε₂ of the transitions between bands is already over 1 at 0.3 eV, the lowest energy that is looked at, so no onset is given. But it falls under 1 higher up. Counting only energies below 5 eV, it stays there longest from 3.36 eV, and that stretch ends at 4.76 eV. It stays under 1 from the plasmon up to 4.76 eV, which is a clear window of 0.36 eV.", "At 633 nm, by axis, ε is 6.5 + 4.8i across c and −16 + 4.3i along c. Depending on the polarisation, it reflects 25% across c and 89% along c, a contrast of 63 points by the unrounded values.", "Between 0.5 and 5 eV, a small sphere of it in water absorbs with its most prominent peak at 3.45 eV, where its cross-section for each volume is 128 μm² per μm³ and ε is −3.3 + 1.1i for the polarisation that absorbs most. The sphere's plasmon needs ε₁ near −3.5 and a small ε₂.", "From 1.27 eV to 2.11 eV the crystal is hyperbolic: ε₁ is negative for one polarisation and positive for another, and in both larger in size than ε₂. The loss matters least at 1.56 eV, where ε is 5.8 + 2.7i across c and −26 + 5.4i along c. Its lower end is set by the positive ε₁, and just beyond it ε is 3.6 + 3.7i across c. Its upper end is set by the positive ε₁, and just beyond it ε is 5.4 + 5.4i across c. The next widest such range is from 2.29 to 2.56 eV.", "Its free electrons move almost only along one direction. Such a metal often opens a gap by a Peierls distortion, which needs a larger cell or less symmetry than the relaxation allows."]}, "run_times": {"this_property": ["r²SCAN single point with independent-particle optics (11 atoms, 637 k-points, 57 empty bands): 37 min on 4 vCPUs (AMD EPYC)."]}}